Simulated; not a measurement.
{"formula": "DyFeB4", "space_group": "Pbam", "property": "altermagnetism and spin splitting", "method": {"name": "r²SCAN", "program": "Our DFT code and BoltzTraP2 26.3.1", "known_error": "Its classing of a given order agreed with a second analysis for all 137 antiferromagnets in our tests, and r²SCAN overstated the largest splitting by 40% in the one metal that we set against photoemission (Yang et al., arXiv:2405.12575)."}, "notes": ["A mean splitting is over a k-mesh with points where symmetry allows no splitting, which in our tests made it typically 5% too low, and can hide most of a small one.", "The class leaves out the moments of the 4f electrons that are held in the core, and so holds only while those have no order of their own.", "The remaining notes are on the crystal's structure and ground state.", "Dy is calculated as trivalent, with its 4f electrons held in the core, so their moment and levels are left out. Its PAW file is pslibrary's, regenerated with an added f projector that was set by agreement with VASP.", "r²SCAN can give a metal moments that are too large, or that the real one lacks, and can choose the wrong order."], "caution": "Some of these results are doubtful; see the notes after them.", "structure": {"cell": {"a": 5.886, "b": 11.391, "c": 3.413}, "sites": [["Dy", "4g", 0.1267, 0.1499, 0], ["Fe", "4g", 0.1277, 0.4153, 0], ["B", "4h", 0.0229, 0.6908, 0.5], ["B", "4h", 0.1125, 0.5466, 0.5], ["B", "4h", 0.1393, 0.9675, 0.5], ["B", "4h", 0.2189, 0.8164, 0.5]], "relaxed_in": "r²SCAN", "starting_structure": "a calculated one from the Materials Project"}, "values": {"is_altermagnet_without_4f_moments": true, "largest_spin_moment_within_a_sphere_without_4f_moments_μB": 1.59, "wave_type": "d", "mean_splitting_in_the_top_1_eV_of_filled_states_eV": 0.039, "mean_splitting_in_the_bottom_1_eV_of_empty_states_eV": 0.04, "largest_splitting_in_those_filled_states_eV": 0.236, "largest_spin_polarisation_of_a_current_percent": null, "is_clearly_below_other_sorts_of_order": false, "best_other_order_less_best_altermagnet_meV_per_magnetic_atom": 0.2}, "ground_state": {"method": "r²SCAN", "program": "our DFT code", "energy_above_hull_meV_per_atom": 0, "magnetic_order_without_4f_moments": "antiferromagnetic", "kind_of_order_is_decided_in_this_method": false}, "notes_on_the_results": {"notes": ["In the calculated order, spins are parallel out to 4.20 Å, and opposed in 2/3 of the Fe–Fe pairs at 4.78 Å and in 3/5 at 5.88 Å. The real crystal's pattern can be another.", "It is an altermagnet, of d-wave type. No translation or inversion takes one spin's atoms to the other's, but a twofold screw rotation does. So the two spins' bands are split, with a sign that changes across two surfaces through Γ. Of the orders that were searched, the best that isn't an altermagnet lies within 4 meV per Fe of it, which is too close to rank. An order that alternates from cell to cell is no altermagnet. For each of the 7 distinct ways to double the cell, the one that is most like this order was also run, with no atom moved from this order's own relaxed structure. The lowest of those, which alternates across the (010) planes, lies within 4 meV per Fe of it, which is too close to rank. The energy that is given for the best other order counts the lowest of the doubled cells too.", "The splittings leave out spin–orbit coupling, and are between each band and the same band of the other spin at its k-point. The largest splitting found in the top 1 eV of the filled states is 0.24 eV, between −0.33 and −0.09 eV from the Fermi level, at a point near k = (0.12, 0.25, 0.36). Bands are paired in order of energy, which understates a splitting where they cross. By BoltzTraP2, at 300 K and with one relaxation time for both spins, a current is polarised by 1% at most, which is less than the k-mesh resolves. Here k is in the reciprocal axes of the conventional cell.", "The remaining notes are on the crystal's structure and ground state.", "The magnetic order is undecided, since the lowest states are too close to rank with confidence."]}, "run_times": {"this_property": ["BoltzTraP2, band interpolation and Boltzmann transport for one spin (24 atoms, 8 bands, 256 irreducible k-points): 3 s on 16 vCPUs (AMD EPYC).", "Our DFT code, r²SCAN single point, 8 runs (spin-polarised): from 19 s (24 atoms, 192 k-points) to 88 s (48 atoms, 96 k-points) on 16 vCPUs (AMD EPYC), summing to 7.9 min.", "Together these used 2.1 vCPU-hours."]}}